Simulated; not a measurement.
{"material": "Cr(110) on WB(112) (α-MoB structure)", "family": "metal films on ceramics with which they would react", "design": {"metal": "Cr(110)", "substrate": "WB(112)"}, "interface": "Cr(110) on WB(112) (α-MoB structure)", "metal_structure": "bcc", "model": "A clean film on a clean face, at 0 K. It is strained to a common cell with at least six of its atoms to a layer, and never to a smaller one or a multiple of that, even where the two lattices match, so it usually meets the face at many different sites. The work of adhesion is the work to part them, or twice the metal's surface energy if that is less. The contact angle follows from it by the Young–Dupré equation.", "method": "r²SCAN+rVV10 with PAW at 450 eV, in our DFT code. The learned potential PET-MAD searched for the face's reconstruction and the film's placing, and DFT relaxed the lowest that it found, with the ceramic's lower half held and the film's outer layers rigid. There is no dipole correction. Each material's crystal and surface energy, and an insulator's band edges, were calculated once beforehand, and aren't among this design's timed runs.", "check_against_measurements": {"summary": "This method failed its check. On 45 pairs that would react, changes in the work of adhesion were 1.3 J/m² from those of liquid drops, mostly read at second hand, where 0.45 was allowed and predicting none gives 0.94. Under half of the large changes had the right sign. The drops' works were divided by 0.78, for temperature. A real drop lies on the products of its reaction, while this film lies on the unreacted crystal. The angle was not scored, and the height and any barrier are unchecked.", "properties": {}}, "warnings": ["This method makes chromium far too magnetic, with 2.4 to 2.8 μB inside test films and a lattice constant of 2.945 Å in our DFT code, and 2.7 μB and 2.950 Å for the crystal in VASP, against a measured 0.62 μB and 2.884 Å (as quoted by Harris-Lee et al. 2021, arXiv:2103.02532). Held nonmagnetic, in cells of other strains, its surface energy was a quarter higher, and its work to part about 0.1 J/m² higher on three oxides and 1.0 higher on one nitride. So its values needn't be real chromium's.", "The pair was screened for reactions by a potential with no spin, which can miss this metal's."], "work_of_adhesion_J_per_m2": 4.38, "work_to_part_J_per_m2": 4.38, "work_to_part_before_sides_relax_J_per_m2": 4.88, "work_to_part_by_PET_MAD_J_per_m2": 5.1, "contact_angle_degrees": 67, "metal_surface_energy_J_per_m2": 3.13, "ceramic_surface_energy_mean_of_both_faces_J_per_m2": 2.81, "first_layer_above_highest_ceramic_atom_angstrom": 1.6, "first_layer_to_nearest_ceramic_atom": {"Cr–B": {"least_angstrom": 2.18, "mean_angstrom": 2.36}, "Cr–W": {"least_angstrom": 2.47, "mean_angstrom": 2.74}}, "in_the_top_angstrom_of_a_cell_of_the_bare_face": "4 B and 4 W", "area_angstrom2": 77.0, "film_principal_strains": [0.0467, -0.0], "angle_as_laid_between_film_shortest_in_plane_bond_and_face_shortest_repeat_degrees": 56.0, "k_mesh": [3, 3, 1], "crystals": ["WB is indexed in I41/amd, with a = 3.124 Å, c = 16.869 Å, as DFT relaxed it. It started from the Crystallography Open Database's entry 9008954, which PET-MAD relaxed first."], "structure_relaxed_by_PET_MAD": {"cell_angstrom": [[0.0, 8.719, 0.0], [-8.835, 0.0, 0.0], [0.0, 0.0, 25.893]], "elements": ["B", "B", "B", "B", "W", "W", "W", "W", "W", "W", "W", "W", "B", "B", "B", "B", "B", "B", "B", "B", "W", "W", "W", "W", "W", "W", "W", "W", "B", "B", "B", "B", "B", "B", "B", "B", "W", "W", "W", "W", "W", "W", "W", "W", "B", "B", "B", "B", "B", "B", "B", "B", "W", "W", "W", "W", "W", "W", "W", "W", "B", "B", "B", "B", "Cr", "Cr", "Cr", "Cr", "Cr", "Cr", "Cr", "Cr", "Cr", "Cr", "Cr", "Cr", "Cr", "Cr", "Cr", "Cr", "Cr", "Cr", "Cr", "Cr", "Cr", "Cr", "Cr", "Cr", "Cr", "Cr", "Cr", "Cr", "Cr", "Cr", "Cr", "Cr", "Cr", "Cr", "Cr", "Cr", "Cr", "Cr", "Cr", "Cr", "Cr", "Cr", "Cr", "Cr", "Cr", "Cr", "Cr", "Cr"], "positions_angstrom": [[-1.116, 6.413, 5.5], [-5.533, 6.413, 5.5], [-4.404, 2.053, 5.5], [-8.822, 2.053, 5.5], [-2.214, 2.634, 5.838], [-6.631, 2.634, 5.838], [-3.307, 6.994, 5.838], [-7.725, 6.994, 5.838], [-1.119, 0.02, 6.148], [-5.537, 0.02, 6.148], [-4.402, 4.379, 6.148], [-8.819, 4.379, 6.148], [-2.165, 5.002, 5.744], [-6.582, 5.002, 5.744], [-3.356, 0.642, 5.743], [-7.773, 0.642, 5.743], [-3.326, 5.796, 7.663], [-7.744, 5.796, 7.663], [-2.195, 1.437, 7.663], [-6.613, 1.437, 7.663], [-4.392, 2.096, 7.854], [-8.81, 2.096, 7.854], [-1.129, 6.456, 7.854], [-5.547, 6.456, 7.854], [-3.313, 8.185, 8.246], [-7.73, 8.185, 8.246], [-2.209, 3.826, 8.246], [-6.626, 3.826, 8.246], [-4.417, 4.491, 8.42], [0.0, 4.491, 8.42], [-1.104, 0.132, 8.42], [-5.522, 0.132, 8.42], [-1.132, 5.248, 9.813], [-5.512, 5.247, 9.811], [-4.412, 0.892, 9.811], [0.005, 0.881, 9.784], [-2.201, 1.562, 9.945], [-6.609, 1.569, 9.943], [-3.327, 5.931, 9.943], [-7.744, 5.924, 9.942], [-1.131, 7.652, 10.408], [-5.532, 7.656, 10.414], [-4.398, 3.304, 10.4], [-8.823, 3.302, 10.399], [-2.211, 3.97, 10.551], [-6.616, 3.978, 10.582], [-3.324, 8.354, 10.582], [-7.732, 8.328, 10.57], [-3.196, 4.803, 13.031], [-7.721, 4.694, 11.988], [-2.192, 0.314, 12.029], [-6.658, 0.341, 11.998], [-4.421, 1.077, 12.141], [-8.84, 1.019, 12.059], [-1.138, 5.4, 12.12], [-5.489, 5.362, 12.107], [-3.417, 7.15, 12.469], [-7.708, 7.046, 12.449], [-2.132, 2.732, 12.441], [-6.679, 2.704, 12.466], [-4.372, 3.326, 12.836], [-8.822, 3.49, 12.793], [-1.129, 7.638, 12.778], [-5.604, 7.875, 12.824], [-1.576, 8.993, 14.326], [-1.466, 13.06, 14.531], [-4.424, 8.677, 14.57], [-4.489, 13.262, 14.628], [-7.254, 8.985, 14.286], [-7.48, 13.387, 14.205], [0.004, 10.968, 14.498], [-0.08, 6.706, 14.592], [-3.129, 10.951, 14.602], [-2.715, 6.437, 14.618], [-5.694, 11.042, 14.613], [-5.843, 6.636, 14.534], [-1.469, 10.961, 16.423], [-1.425, 6.61, 16.465], [-4.411, 10.963, 16.492], [-4.392, 6.614, 16.457], [-7.351, 11.012, 16.389], [-7.353, 6.656, 16.39], [0.016, 8.832, 16.324], [0.015, 13.16, 16.393], [-2.928, 8.766, 16.409], [-2.946, 13.118, 16.469], [-5.885, 8.809, 16.394], [-5.937, 13.182, 16.412], [-1.464, 8.798, 18.31], [-1.464, 13.157, 18.31], [-4.409, 8.798, 18.31], [-4.409, 13.157, 18.31], [-7.354, 8.798, 18.31], [-7.354, 13.157, 18.31], [0.008, 10.978, 18.31], [0.008, 6.618, 18.31], [-2.937, 10.978, 18.31], [-2.937, 6.618, 18.31], [-5.882, 10.978, 18.31], [-5.882, 6.618, 18.31], [-1.464, 10.978, 20.393], [-1.464, 6.618, 20.393], [-4.409, 10.978, 20.393], [-4.409, 6.618, 20.393], [-7.354, 10.978, 20.393], [-7.354, 6.618, 20.393], [0.008, 8.798, 20.393], [0.008, 13.157, 20.393], [-2.937, 8.798, 20.393], [-2.937, 13.157, 20.393], [-5.882, 8.798, 20.393], [-5.882, 13.157, 20.393]]}, "structure_relaxed_by_DFT": {"cell_angstrom": [[0.0, 8.719, 0.0], [-8.835, 0.0, 0.0], [0.0, 0.0, 25.893]], "elements": ["B", "B", "B", "B", "W", "W", "W", "W", "W", "W", "W", "W", "B", "B", "B", "B", "B", "B", "B", "B", "W", "W", "W", "W", "W", "W", "W", "W", "B", "B", "B", "B", "B", "B", "B", "B", "W", "W", "W", "W", "W", "W", "W", "W", "B", "B", "B", "B", "B", "B", "B", "B", "W", "W", "W", "W", "W", "W", "W", "W", "B", "B", "B", "B", "Cr", "Cr", "Cr", "Cr", "Cr", "Cr", "Cr", "Cr", "Cr", "Cr", "Cr", "Cr", "Cr", "Cr", "Cr", "Cr", "Cr", "Cr", "Cr", "Cr", "Cr", "Cr", "Cr", "Cr", "Cr", "Cr", "Cr", "Cr", "Cr", "Cr", "Cr", "Cr", "Cr", "Cr", "Cr", "Cr", "Cr", "Cr", "Cr", "Cr", "Cr", "Cr", "Cr", "Cr", "Cr", "Cr", "Cr", "Cr"], "positions_angstrom": [[-1.116, 6.413, 5.5], [-5.533, 6.413, 5.5], [-4.404, 2.053, 5.5], [-8.822, 2.053, 5.5], [-2.214, 2.634, 5.838], [-6.631, 2.634, 5.838], [-3.307, 6.994, 5.838], [-7.725, 6.994, 5.838], [-1.119, 0.02, 6.148], [-5.537, 0.02, 6.148], [-4.402, 4.379, 6.148], [-8.819, 4.379, 6.148], [-2.165, 5.002, 5.744], [-6.582, 5.002, 5.744], [-3.356, 0.642, 5.743], [-7.773, 0.642, 5.743], [-3.326, 5.796, 7.663], [-7.744, 5.796, 7.663], [-2.195, 1.437, 7.663], [-6.613, 1.437, 7.663], [-4.392, 2.096, 7.854], [-8.81, 2.096, 7.854], [-1.129, 6.456, 7.854], [-5.547, 6.456, 7.854], [-3.313, 8.185, 8.246], [-7.73, 8.185, 8.246], [-2.209, 3.826, 8.246], [-6.626, 3.826, 8.246], [-4.417, 4.491, 8.42], [0.0, 4.491, 8.42], [-1.104, 0.132, 8.42], [-5.522, 0.132, 8.42], [-1.122, 5.245, 9.8], [-5.503, 5.238, 9.82], [-4.409, 0.882, 9.814], [0.004, 0.882, 9.781], [-2.208, 1.557, 9.937], [-6.62, 1.553, 9.936], [-3.311, 5.922, 9.931], [-7.726, 5.916, 9.928], [-1.114, 7.643, 10.395], [-5.521, 7.634, 10.417], [-4.403, 3.276, 10.413], [-8.827, 3.282, 10.386], [-2.22, 3.954, 10.537], [-6.622, 3.973, 10.572], [-3.314, 8.333, 10.58], [-7.72, 8.323, 10.559], [-3.225, 4.824, 13.027], [-7.725, 4.696, 12.013], [-2.198, 0.321, 12.052], [-6.656, 0.329, 12.039], [-4.431, 1.059, 12.122], [-8.853, 1.03, 12.045], [-1.148, 5.376, 12.06], [-5.471, 5.371, 12.107], [-3.361, 7.123, 12.459], [-7.717, 7.038, 12.406], [-2.161, 2.753, 12.422], [-6.666, 2.711, 12.432], [-4.393, 3.331, 12.832], [-8.819, 3.451, 12.753], [-1.088, 7.667, 12.714], [-5.586, 7.807, 12.792], [-1.613, 8.932, 14.46], [-1.547, 13.116, 14.646], [-4.456, 8.713, 14.662], [-4.543, 13.232, 14.74], [-7.36, 8.929, 14.455], [-7.45, 13.286, 14.424], [-0.051, 10.994, 14.594], [-0.199, 6.67, 14.626], [-3.136, 11.018, 14.686], [-2.999, 6.487, 14.845], [-5.803, 11.006, 14.703], [-5.932, 6.631, 14.641], [-1.538, 10.983, 16.684], [-1.527, 6.635, 16.732], [-4.479, 10.985, 16.754], [-4.491, 6.628, 16.749], [-7.415, 11.007, 16.658], [-7.441, 6.654, 16.649], [-0.062, 8.834, 16.635], [-0.058, 13.174, 16.67], [-2.996, 8.81, 16.698], [-3.011, 13.134, 16.758], [-5.954, 8.809, 16.686], [-5.983, 13.185, 16.704], [-1.533, 8.81, 18.765], [-1.533, 13.17, 18.765], [-4.478, 8.81, 18.765], [-4.478, 13.17, 18.765], [-7.423, 8.81, 18.765], [-7.423, 13.17, 18.765], [-0.061, 10.99, 18.765], [-0.061, 6.631, 18.765], [-3.006, 10.99, 18.765], [-3.006, 6.631, 18.765], [-5.951, 10.99, 18.765], [-5.951, 6.631, 18.765], [-1.533, 10.99, 20.848], [-1.533, 6.631, 20.848], [-4.478, 10.99, 20.848], [-4.478, 6.631, 20.848], [-7.423, 10.99, 20.848], [-7.423, 6.631, 20.848], [-0.061, 8.81, 20.848], [-0.061, 13.17, 20.848], [-3.006, 8.81, 20.848], [-3.006, 13.17, 20.848], [-5.951, 8.81, 20.848], [-5.951, 13.17, 20.848]]}, "notes_on_the_results": {"warnings": ["The ceramic's highest atom, from which the height is taken, is one B that stands 0.33 Å higher than the top of the bare face. It needn't have risen alone.", "By PET-MAD's energies of known phases, these two would react, by 0.12 eV an atom. This is their contact before any new phase has grown."]}, "run_times": ["search of a film's placings with PET-MAD (112 atoms): 111 s on 16 vCPUs (AMD EPYC).", "r²SCAN+rVV10 relaxation of a slab in our DFT code (112 atoms): 451 s on 60 vCPUs (AMD EPYC).", "r²SCAN+rVV10 relaxation of a slab in our DFT code, 6 runs (48 to 64 atoms): 38 to 246 s each on 16 vCPUs (AMD EPYC)."]}